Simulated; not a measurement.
{"formula": "NiSnS", "space_group": "Pca2_1", "property": "optical response and colour of a metal", "method": {"name": "r²SCAN", "program": "dft", "known_error": "In our tests on 21 metals, its reflectance near 633 nm missed the measured one by 4 percentage points in the median, but by 19 to 28 in copper, TiN and AuAl₂, and in an earlier test by 38 in VN."}, "notes": ["The spectrum is that of independent particles, without local fields or spin–orbit coupling. The free electrons' damping isn't calculated, but taken as 0.1 eV. The transitions between bands are smeared by 0.1 eV, and their lifetimes, which would smooth peaks and dips, are left out.", "A reflectance is a flat surface's at normal incidence, and the colour is that of its mirror reflection in daylight. They and ε are means over polarisations. The film is free-standing and has that mean ε, and the sunlight is AM1.5G. The sphere is far smaller than the wavelength, and a value for a range is a mean over photon energy."], "caution": "Some of these results are doubtful; see the notes after them.", "values": {"unscreened_plasma_energy_of_free_electrons_eV": null, "polarisation_of_plasmon_and_onset": "none, as they are those of the mean ε", "lowest_plasmon_eV": null, "interband_onset_eV": null, "reflectance_percent": {"450 nm": 50, "550 nm": 54, "633 nm": 55, "650 nm": 55}, "permittivity_at_633_nm": {"ε1": 12, "ε2": 29}, "interband_ε2": {"0.5 eV": 8.6, "0.75 eV": 12, "1 eV": 18, "1.25 eV": 18, "1.5 eV": 22, "2 eV": 28, "3 eV": 18, "5 eV": 9.2}, "colour_CIELAB": {"L*": 78, "a*": 0, "b*": 3, "C*": 3}, "sunlight_absorbed_by_an_opaque_piece_percent": 48, "daylight_through_a_10_nm_film_percent": 18, "width_of_hyperbolic_range_eV": 0.0, "absorption_of_a_small_sphere_in_water_um2_per_um3": {"400 to 700 nm": 11, "700 to 1350 nm": 2.4}, "mean_interband_ε2_from_800_to_2500_nm": 16}, "structure": {"cell": {"a": 5.903, "b": 5.883, "c": 5.884}, "sites": [["Ni", "4a", 0.0193, 0.219, 0], ["Sn", "4a", 0.1227, 0.6324, 0.1163], ["S", "4a", 0.1266, 0.1219, 0.366]], "relaxed_in": "r²SCAN", "starting_structure": "a calculated one from the Alexandria database"}, "ground_state": {"method": "r²SCAN", "program": "dft", "energy_above_hull_meV_per_atom": 6, "magnetic_order": "none"}, "notes_on_the_results": {"notes": ["In this method it is a semimetal, whose few free carriers depend on how the Fermi level is smeared. Their plasma energy comes out about 0.8 eV (0.6 along a, 1.0 along b and 0.8 along c), which is too rough to count as a value, and the plasmon gets none either.", "Up to 8 eV, the mean ε₂ of the transitions between bands has a local peak of 29 at 1.9 eV. It is already over 1 at 0.3 eV, the lowest energy that is looked at, so no onset is given.", "At 633 nm, depending on the polarisation, it reflects 55% along a, 57% along b and 53% along c, a contrast of 5 points by the unrounded values.", "The absorption of a small sphere of it in water has no strong, clear peak between 0.5 and 5 eV, but rises to 57 μm² per μm³ by 5 eV. The sphere's plasmon needs ε₁ near −3.5 and a small ε₂.", "From 2.95 eV to 3.13 eV, ε₁ is negative for one polarisation and positive for another, and that is the widest of several such stretches. But to count as hyperbolic it has to be larger in size than ε₂ in both, and no such range is 0.05 eV wide. Within that stretch it comes nearest at 3.08 eV, where ε is −0.41 + 16i along a, 1.5 + 16i along b and 3.7 + 20i along c.", "The remaining notes are on the crystal's structure and ground state.", "The crystal lies 6 meV per atom above another structure of this formula, one built by analogy with a form of PtSnS, in space group P2_13.", "The ground state's bands, in r²SCAN, touch or overlap only slightly, and that functional can close a real gap."]}, "run_times": {"this_property": ["r²SCAN single point with independent-particle optics (12 atoms, 288 k-points, 144-point k-mesh for the optics, 159 bands, k·p interpolation between the k-points): 2.8 min on 4 vCPUs (AMD EPYC)."]}}